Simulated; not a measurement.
{"formula": "KGdTe4", "space_group": "P4/nbm", "property": "magnetic ground state among collinear orders", "method": {"name": "r²SCAN+rVV10", "program": "dft", "known_error": "On compounds whose moments are Gd's in our tests, it told rightly whether a magnet has a net moment or is an antiferromagnet in 74 of 88, and gave a net moment to 14 of the 68 antiferromagnets. Its competing phases and elements may have used one too. Put on one zero, their energies agreed within 0.13 meV per atom in nine of ten, but about one magnetic run in fifty ended in another state."}, "notes": ["The moments are spins alone, and a site's is that within a sphere whose radius is about 0.4 of its atom's shortest bond.", "The values with spin–orbit coupling rest on a further run, with no atom moved and the spins started along c. All the others leave it out."], "caution": "Some of these results are doubtful; see the notes after them.", "values": {"magnetic_order": "antiferromagnetic", "kind_of_order_is_decided_in_this_method": true, "net_moment_μB_per_formula_unit": 0.0, "site_moments_μB": {"Gd": [7.07, -7.07]}, "with_spin_orbit": {"sizes_of_spin_moments_μB": {"Gd": 7.04}}, "without_it_on_the_same_k_points": {"sizes_of_spin_moments_μB": {"Gd": 7.07}}, "list_of_orders": [{"order": "the ground state's order (spins opposed in half of the Gd–Gd pairs at 4.84 Å, all at 6.85 Å and all at 8.64 Å)", "energy_meV_per_magnetic_atom": -3.0}, {"order": "spins opposed in half of the Gd–Gd pairs at 4.84 Å, all at 6.85 Å and none at 8.64 Å", "energy_meV_per_magnetic_atom": -2.9}, {"order": "spins opposed in all of the Gd–Gd pairs at 4.84 Å, none at 6.85 Å and none at 8.64 Å", "energy_meV_per_magnetic_atom": -2.2}, {"order": "spins opposed in all of the Gd–Gd pairs at 4.84 Å, none at 6.85 Å and all at 8.64 Å", "energy_meV_per_magnetic_atom": -2.2}, {"order": "parallel spins", "energy_meV_per_magnetic_atom": 0}]}, "structure": {"origin_choice": 2, "cell": {"a": 6.85, "c": 8.642}, "sites": [["K", "2a", 0.25, 0.25, 0], ["Gd", "2b", 0.25, 0.25, 0.5], ["Te", "8m", 0.1056, 0.8944, 0.7147]], "relaxed_in": "r²SCAN+rVV10", "starting_structure": "a measured one from the Crystallography Open Database"}, "ground_state": {"method": "r²SCAN+rVV10", "program": "dft", "energy_above_hull_meV_per_atom": 0}, "notes_on_the_results": {"notes": ["By their coarse meshes of k-points, the list's energies can be several meV off.", "Spins are opposed in half of the Gd–Gd pairs at 4.84 Å and in all at 6.85 Å. The spins form alternating (111) layers, 4.2 Å apart.", "This is the lowest state found from eight collinear starts. The list's distances and energies, per Gd, are from rougher runs with fewer k-points, on the structure relaxed from parallel spins. With the full k-points, and relaxed only where that promised a gain, this state lies 2.9 meV per Gd below parallel spins. Relaxing this order promised next to no gain, so its structure is the one to which the parallel start relaxed. The list leaves out further states, from −2.0 up.", "In r²SCAN+rVV10, a gap as narrow as this crystal's is often half the real one, or less."]}}